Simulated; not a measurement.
{"film": "amorphous InGaZnO₄", "defect": "an oxygen vacancy", "series": "Oxygen vacancies in amorphous InGaZnO₄, from site to site", "method": "Plane-wave PAW DFT in our DFT code, at the one k-point (¼, ¼, ¼) and at the film's own fixed lattice. r²SCAN found the structures, with the middle of a smooth cutoff at 330 eV in the searches and then at 540 eV. HSE06, DD-PBE0 and HISS are single points at those structures, at 510 eV. DD-PBE0 has 1/ε∞ = 0.276 of exact exchange, by the film's calculated ε∞, and HISS is a double range-separated hybrid. An even number of electrons was relaxed without spin, and then tested for a lower magnetic state in r²SCAN, but in the hybrids only at saddles with a narrow gap. \"HSE06, relaxed\" is no single point, but has each structure converged again in HSE06. At each charge DFT relaxed starting structures about the site, and for a full shell that stayed there a learned potential proposed more. The lowest form at the site was taken, which needn't be the lowest in the cell. Where hops were searched, it then settled, step by step, into any lower minimum that it reaches with its electrons kept, either over less than 0.2 eV or, if that minimum is no hop away, by a way no higher than its lowest hop. Values are for the settled form unless they say otherwise. A vacancy lies at that O site of the perfect film which is left over when all O are matched to those by the least movement, so it can move while trapped electrons stay on some of the same metals. An ionised one often settles at another site, and its main level then includes that move. Annealing, which wasn't done, would let an ionised one find lower sites and the glass close up further about it, and so raise its levels. A formation energy has the Fermi level at the conduction edge, counts O from ½O₂ and H from ½H₂ at rest, and has Kumagai and Oba's correction for a charge's images. A level (q/q′) is the Fermi level at which those charges tie. Levels are counted from the same method's conduction edge in the perfect cell, with its atoms at rest, so a negative one is in the gap and a positive one in the band. That edge is at Γ, from a 2×2×2 mesh. Electrons that spread over more than a quarter of the atoms are the band's, and give no value. Atoms' shares and charges, lengths and harmonic wavenumbers are r²SCAN's. A free energy adds the ideal gas and three modes for each atom that comes or goes, and no other change in the film's vibrations or edges. To see whether the glass itself had relaxed, each full shell's form was undone, with any missing O put back in the best of up to 25 holes. A form one hop away wasn't, and may include such a gain. It's the end of one of the lowest few hops, and others may end lower. In, Ga and Zn count as bonded to O within 2.65, 2.35 and 2.5 Å, and to H within 2.45, 2.2 and 2.25. A bond to O is broken or made if it passes that by 0.15 Å on both sides. Coordinates are in Å from the O, the vacant site, the H or the middle of two H.", "film's_making": "The film is modelled by 8 cubic, periodic and stoichiometric cells of 168 atoms, with no surface and no hydrogen of their own. A learned potential cooled each from a melt, at 10 K/ps from 1,900 to 700 K, at no pressure. r²SCAN relaxed the cells to zero pressure, though a cube keeps a shear stress of about 1 GPa, and aged them: it put a vacancy (neutral, and +2) or a proton at each O, or a hydride beside each metal atom, relaxed, undid that and relaxed again, and kept any form that was over 0.04 eV lower with no O–O or metal–metal bond. A wider search can still find lower ones. A sputtered or ALD film isn't made so, and its structure may differ.", "known_errors": "At 34 sites r²SCAN's search was repeated with twice the effort and another seed. Of their 60 forms, 49 kept their energy within 0.05 eV. Seven came out lower, by up to 0.4 eV (about 30% of r²SCAN's gap), and four higher, by up to 0.75. Forms in five compositions were relaxed again in cells eight times as large, in r²SCAN at the lower cutoff and with no new search. Some bare vacancies then gave their electrons to the band, and fell by 0.4 to 1.5 eV (30% of r²SCAN's gap or more), so the small cell can hold forms that a film wouldn't. They were all three neutral ones whose filled level lay within 0.3 eV of the conduction edge, three of 13 from there to 0.7, and seven of nine at +1 within 0.6, but none of 13 deeper forms. With electrons kept at the defect, 39 levels moved by 0.05 eV (root mean square; 4% of that gap), and 81 formation energies by 0.06, but 20 others, in which more than five atoms move over 0.5 Å, by 0.18 (15%). At the same structures, 16 r²SCAN levels differed in VASP by 0.04 eV, and 40 formation energies by 0.07 (root mean squares; 3 and 5% of the gap). From each method's conduction edge, 29 levels lay on average 0.57 eV higher in r²SCAN than in the RPA with G₀W₀'s edge, and 0.40 higher in HSE06 (19 and 14% of G₀W₀'s gap). DD-PBE0's and HISS's differed from the RPA's by 2 and 5% of it (root mean squares), though their gaps are 17% wider. Where the ionised vacancy barely stays at its site, how far it settles depends on the search. ", "lab_check": "We found no measured thermodynamic level or formation energy of this defect in an amorphous film, so those and their trends with composition are unchecked. In crystalline ZnO, each method makes the vacancy deep, with no stable +1 charge, as is observed. Its filled level's depth there was 32% (1.0 eV) less than its absorption peak's energy in HSE06, which misses our bar of 0.8 eV, and 9 to 11% less in DD-PBE0 and HISS. With no bar set, 53 neutral vacancies' filled levels in amorphous InGaZnO₄ were compared with the mean optical depths of states in two sorts of transistor, which were put down to vacancies only by comparison with DFT. On average HSE06's were 17 and 31% too shallow, DD-PBE0's 36 and 13% too deep, and HISS's within 15%. HSE06's gap of amorphous InGaZnO₄ is 21% under measured ones, and DD-PBE0's and HISS's are 8 to 9% over.", "cell": {"atoms": "In24 Ga24 Zn24 O96", "side_Å": 12.96, "film's_density_g/cm³": 5.84}, "site": "cell 4, site 106 (GaZn3), an O that was chosen at random, apart from its cell's others", "that_O_in_the_perfect_film": {"its_metals_(and_how_many_O_each_has)": "Ga at 1.81 Å (4 O), Zn at 2.02 Å (4 O), Zn at 2.09 Å (4 O), Zn at 2.17 Å (4 O)", "Bader_charge_e": -1.29, "electron's_potential_energy_over_the_mean_at_O_eV": -0.64, "atoms_within_3.5_Å_xyz": "O 0.00 0.00 0.00; Ga -0.26 1.62 0.76; Zn -0.82 -1.46 1.12; Zn 1.90 -0.72 0.50; Zn -1.00 -0.14 -1.92; O -0.90 -2.64 -0.50; O 0.87 -1.63 2.29; O 1.90 -2.10 -0.87; O -0.27 3.01 -0.40; O 0.49 -0.72 -2.98; O 0.97 2.20 2.03; O -1.63 1.95 1.98; O -2.58 -1.05 1.68; O -2.87 -1.00 -1.58"}, "cell's_gap_eV": {"r²SCAN": 1.54, "HSE06": 2.65, "DD-PBE0": 3.6, "HISS": 3.55, "HSE06, relaxed": 2.73}, "calculated_static_permittivity_in_the_correction": 13.1, "charges": [{"charge": "+2", "starting_structures": "28, of which 4 went to another place or bonding", "has_settled_at_another_O_site": {"its_metals_(and_how_many_O_each_has)": "Ga at 1.86 Å (4 O), Zn at 1.89 Å (4 O), Zn at 1.96 Å (4 O)", "Bader_charge_e": -1.3, "electron's_potential_energy_over_the_mean_at_O_eV": -0.08}, "from_the_chosen_site_Å": 3.25, "film's_change": {"furthest_move": "O by 2.68 Å", "move_over_0.5_Å": "1 O, 1 Ga and 3 Zn", "bonds_broken": "1 In–O, 1 Ga–O and 2 Zn–O", "bonds_made": "2 Ga–O and 3 Zn–O"}, "atoms_within_3.5_Å_xyz": "Zn 2.42 -0.40 -0.99; O 1.74 1.18 -1.67; Zn -1.85 -2.01 -0.35; Zn -1.63 0.97 -2.13; Ga -0.87 2.72 0.51; O -2.62 -0.51 -1.23; O -1.06 1.90 2.11; O -1.36 2.54 -1.19; O 1.59 -1.83 -2.03; O -0.32 -0.04 -3.26; O 0.59 -0.81 3.30; O 0.91 3.33 0.34; O -1.74 -2.70 1.35", "formation_energy_eV": {"r²SCAN": 4.43, "HSE06": 4.68, "DD-PBE0": 5.49, "HISS": 5.57, "HSE06, relaxed": 4.73}, "of_which_the_images'_correction_in_r²SCAN_eV": 0.41, "a_lower_form_one_hop_away": {"hop": "the vacancy moves", "barrier_in_r²SCAN_eV": 0.61, "formation_energy_eV": {"r²SCAN": 4.03, "HSE06": 4.32, "DD-PBE0": 5.16, "HISS": 5.37, "HSE06, relaxed": 4.37}}, "formation_energy_at_the_chosen_site,_before_it_settles_eV": {"r²SCAN": 4.77, "HSE06": 5.03, "DD-PBE0": 5.87, "HISS": 6.06, "HSE06, relaxed": 5.03}}, {"charge": "+1", "starting_structures": "3, of which 2 gave electrons to the conduction band", "trapped_electrons": {"of_the_highest_filled_level": "Ga with 3 O has 29% (and gains 0.56 e), Zn with 3 O has 12% (and gains 0.14 e)", "closest_of_those_metals": "Ga–Zn at 2.84 Å, against 3.15 in the perfect film"}, "film's_change": {"furthest_move": "Zn by 0.70 Å", "move_over_0.5_Å": "2 Zn", "bonds_made": "1 Zn–O"}, "trapped_electrons'_Kohn–Sham_level_eV": {"r²SCAN": -1.59, "HSE06": -2.37, "DD-PBE0": -3.28, "HISS": -3.14, "HSE06, relaxed": -2.26}, "formation_energy_eV": {"r²SCAN": 4.46, "HSE06": 4.6, "DD-PBE0": 5.05, "HISS": 5.32, "HSE06, relaxed": 4.62}, "of_which_the_images'_correction_in_r²SCAN_eV": 0.12}, {"charge": "0", "starting_structures": "32, of which 3 gave electrons to the conduction band", "trapped_electrons": {"of_the_highest_filled_level": "Ga with 3 O has 22% (and gains 0.77 e), Zn with 3 O has 18% (and gains 0.41 e)", "closest_of_those_metals": "Ga–Zn at 2.42 Å, against 3.15 in the perfect film"}, "film's_change": {"furthest_move": "Zn by 0.66 Å", "move_over_0.5_Å": "2 Zn", "bonds_made": "1 Zn–O"}, "atoms_within_3.5_Å_xyz": "Ga -0.23 1.30 0.77; Zn -0.75 -1.06 0.82; Zn -1.23 -0.17 -2.28; Zn 2.29 -1.13 0.85; O -0.88 -2.50 -0.56; O -0.23 2.75 -0.40; O 1.86 -2.03 -0.82; O 0.95 -1.66 2.34; O 0.45 -0.65 -2.97; O 0.99 2.13 2.01; O -2.53 -1.01 1.60; O -1.62 2.01 1.97", "trapped_electrons'_Kohn–Sham_level_eV": {"r²SCAN": -1.3, "HSE06": -2.04, "DD-PBE0": -2.92, "HISS": -2.68, "HSE06, relaxed": -2.08}, "formation_energy_eV": {"r²SCAN": 3.43, "HSE06": 3.27, "DD-PBE0": 3.3, "HISS": 3.58, "HSE06, relaxed": 3.26}}], "level_(+2/0)_from_the_conduction_edge_eV": {"r²SCAN": -0.5, "HSE06": -0.71, "DD-PBE0": -1.09, "HISS": -1.0, "HSE06, relaxed": -0.74}, "that_level_with_the_lower_forms_one_hop_away_eV": {"r²SCAN": -0.3, "HSE06": -0.53, "DD-PBE0": -0.93, "HISS": -0.9, "HSE06, relaxed": -0.56}, "stable_charge_at_the_conduction_edge,_before_any_hop": {"r²SCAN": "0", "HSE06": "0", "DD-PBE0": "0", "HISS": "0", "HSE06, relaxed": "0"}, "those_methods_agree_on_it": true, "levels_with_every_charge_at_the_chosen_site_eV": {"(+2/0)": {"r²SCAN": -0.67, "HSE06": -0.88, "DD-PBE0": -1.28, "HISS": -1.24, "HSE06, relaxed": -0.88}, "(+2/+1)": {"r²SCAN": -0.32, "HSE06": -0.44, "DD-PBE0": -0.81, "HISS": -0.74, "HSE06, relaxed": -0.41}, "(+1/0)": {"r²SCAN": -1.02, "HSE06": -1.33, "DD-PBE0": -1.75, "HISS": -1.74, "HSE06, relaxed": -1.36}}, "correlation_energy_U_there,_the_second_electron's_level_less_the_first's_eV": {"r²SCAN": -0.71, "HSE06": -0.89, "DD-PBE0": -0.94, "HISS": -1.0, "HSE06, relaxed": -0.95}, "note_on_the_runs": "A run of rough relaxations has up to four, with the time of all and the steps of the longest.", "run_times": ["rough r²SCAN relaxations of a search, in our DFT code, 8 runs (167 to 168 atoms): 55 to 593 s each on 4 vCPUs (AMD EPYC).", "relaxations with a learned potential, and not DFT, 2 runs (167 atoms): 6 to 7 s each on one shared H100.", "rough r²SCAN relaxations of a search, in our DFT code, 34 runs (167 to 168 atoms): 52 to 726 s each on 8 vCPUs (AMD EPYC).", "r²SCAN relaxation and single point, in our DFT code, 4 runs (167 atoms): 279 to 782 s each on 8 vCPUs (AMD EPYC).", "single points in HSE06, DD-PBE0, HISS, with the search for lower states, in our DFT code, 5 runs (167 to 168 atoms): 45 to 128 s each on one H200.", "HSE06 relaxation and single point, in our DFT code, 5 runs (167 to 168 atoms): 21 to 56 s each on one H200.", "the molecule O₂ in each method, in our DFT code (2 atoms): 231 s on 8 vCPUs (AMD EPYC).", "r²SCAN force constants by finite differences, in our DFT code (168 atoms): 256 s on 8 vCPUs (AMD EPYC).", "r²SCAN relaxation and single point, in our DFT code (168 atoms): 13 s on one H200.", "single points in r²SCAN, HSE06, DD-PBE0, HISS, with the search for lower states, in our DFT code (168 atoms): 118 s on one H200.", "single points in HSE06, with the search for lower states, in our DFT code (168 atoms): 38 s on one H200."]}